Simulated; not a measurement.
{"material": "amorphous In₅₆Ga₂₄Zn₂₀ oxide", "nominal_atomic_percent": {"Ga": 10.0, "In": 23.33, "O": 58.33, "Zn": 8.33}, "how_its_cells_were_made": "The learned potential PET-MAD-S 1.6 cooled 6 melts of about 100 atoms (starting temperature 3100 to 3700 K) at 73 to 240 K/ps, with its pressure corrected to DFT's, to 45% of their starting temperature, and then to 300 K in a few ps. VASP, in r²SCAN+rVV10 without spin, then relaxed each glass's atoms and volume at 0 K. Springs kept the hot anions from pairing. So fast a quench leaves more disorder than a real glass has, and the composition may really crystallise or unmix.", "cells": 6, "density": {"method": "The volume that VASP's r²SCAN+rVV10 gave after the learned potential's quench.", "known_error": "It was 4% from the measured density (root mean square) in 45 oxide glasses and dense films.", "g_per_cm3": 6.25}, "thermal_conductivity": {"method": "Calculated by the harmonic theory of Allen and Feldman, in r²SCAN+rVV10 without spin, by our plane-wave PAW DFT code. That relaxed each cell's atoms again at its volume, to 0.003 eV/Å, and found its force constants by perturbation theory, at 500 eV and Γ. They were interpolated to 4×4×4 wavevectors, with the long-ranged forces of the Born charges. A mode's diffusivity sums its couplings to the others by the heat flux, and we gave that sum's delta function a Gaussian's standard deviation of 0.92 to 1 meV, which is four spacings of the lower half of the modes. The modes have Bose–Einstein statistics, and the structure is frozen at every temperature. Anharmonicity, the long free paths of sound waves, any electrons' heat and a film's interfaces are left out.", "known_error": "It usually reads low, and it failed its check on films. For about 55 bulk oxide glasses at room temperature, it gave a median 0.8 of the measured value, and 0.65 to 1.1 for eight in ten. About a quarter of those were measured as diffusivities, which we multiplied by our own heat capacities. For 19 oxide and nitride films the median was 0.8 too, but that range was 0.5 to 1.6, and it predicted the changes between one laboratory's films no better than assuming none. In–Zn and In–Ga–Zn oxides read 0.45 to 0.75, and no oxide of Hf or Zr could be checked. Other temperatures are nearly unchecked, and the cold values can be much lower still, as Si₃N₄'s was at 100 K.", "numerical_tests": "In tests on three to fourteen oxide cells each, other k-points, a higher cutoff or HSE06 moved the value at 300 K by under 2%. Twice the atoms moved Al₂O₃'s by 2%, and SiO₂'s by −1 ± 8%. VASP's force constants, with our own sum, agreed within 3% in two cells.", "cautions": ["Some of these results are doubtful; see the notes after them."], "at_300_k_w_per_m_k": 0.781, "its_standard_error_over_the_cells": 0.02, "by_cell_at_300_k_w_per_m_k": {"1": 0.841, "2": 0.735, "3": 0.784, "4": 0.837, "5": 0.746, "6": 0.743}, "thermal_diffusivity_at_300_k_mm2_per_s": 0.309, "by_temperature_w_per_m_k": {"100 K": 0.456, "150 K": 0.589, "200 K": 0.678, "250 K": 0.739, "300 K": 0.781, "400 K": 0.832, "500 K": 0.859, "600 K": 0.875}, "notes_on_the_results": {"cautions": ["In cells 1 and 4, the Bragg reflections are near or over our limit for a glass, so there may be some crystalline order.", "In cells 1 and 5, some interpolated modes away from Γ are imaginary, and are left out."]}}, "minimum_thermal_conductivity": {"method": "Cahill and Pohl's formula, for comparison, with the speeds of sound from Voigt's averages of VASP's r²SCAN+rVV10 elastic constants. For those a learned potential proposed how the ions follow a strain.", "known_error": "For about 75 oxides and nitrides, the value at 300 K was a median 1.0 times the measured one, and 0.7 to 1.6 for eight in ten. Such cells' Young's moduli average about a fifth under the measured ones, so the speeds are probably a tenth low.", "longitudinal_and_transverse_speeds_km_per_s": [4.95, 2.49], "at_300_k_w_per_m_k": 0.9, "at_high_temperature_w_per_m_k": 1.0}, "thermodynamics": {"method": "Our harmonic sums over the same r²SCAN+rVV10 modes of our DFT code, at constant volume.", "known_error": "They weren't checked against measurements. They leave out anharmonicity, expansion, the glass transition and the configurational entropy.", "heat_capacity_j_per_g_k": {"100 K": 0.185, "150 K": 0.266, "200 K": 0.327, "250 K": 0.371, "300 K": 0.404, "400 K": 0.444, "500 K": 0.466, "600 K": 0.479}, "vibrational_entropy_at_300_k_j_per_k_and_mole_of_atoms": 22.2, "zero_point_energy_mev_per_atom": 62.0}, "vibrations": {"method": "Our sums over the same harmonic r²SCAN+rVV10 modes and Allen–Feldman diffusivities of our DFT code, with the cells pooled. A participation ratio is 1 where all atoms share a mode's energy equally.", "known_error": "They weren't checked against measurements. In four cells of various glasses, VASP's wavenumbers agreed within about 5 cm⁻¹ (root mean square). So small a cell describes the lowest band poorly, and overstates a localised mode's participation ratio.", "columns": ["per cent of the modes", "their mean diffusivity in mm²/s", "per cent of the conductivity at 300 K", "their mean participation ratio at Γ", "per cent of the infrared intensity at Γ, by the Born charges of every cell"], "by_wavenumber_per_cm": {"0 to 50": [2.1, 0.809, 7.0, 0.18, 0.5], "50 to 100": [9.6, 0.474, 18.5, 0.29, 1.3], "100 to 150": [12.4, 0.408, 20.2, 0.34, 2.4], "150 to 200": [10.0, 0.362, 14.1, 0.38, 4.4], "200 to 250": [9.0, 0.276, 9.3, 0.38, 5.4], "250 to 300": [7.4, 0.199, 5.2, 0.35, 7.6], "300 to 350": [6.5, 0.2, 4.4, 0.29, 9.8], "350 to 400": [5.8, 0.218, 4.0, 0.24, 12.2], "400 to 450": [5.9, 0.234, 4.0, 0.23, 17.2], "450 to 500": [6.2, 0.242, 4.1, 0.24, 11.3], "500 to 550": [6.1, 0.224, 3.4, 0.24, 9.5], "550 to 600": [5.8, 0.201, 2.6, 0.21, 6.0], "600 to 650": [5.3, 0.168, 1.8, 0.17, 5.8], "650 to 700": [4.2, 0.128, 1.0, 0.12, 3.3], "700 to 750": [2.7, 0.06, 0.3, 0.07, 2.2], "750 to 800": [0.9, 0.02, 0.0, 0.03, 0.7], "800 to 850": [0.2, 0.009, 0.0, 0.02, 0.3]}}, "dielectric_response": {"method": "Perturbation theory in r²SCAN+rVV10 by our DFT code, on a shifted 2×2×2 mesh, with the ions' part from the harmonic modes at Γ. One soft mode can dominate that part in a cell, so these are medians over every cell.", "known_error": "These weren't themselves checked against measurements. In 356 oxide cells both constants were a median 2% above those of a method in VASP, whose static constant erred by about 25% against measured oxides. That one was 1.6 to 1.8 times too high for five of nine films with much La or Zr, and only 0.4 to 0.6 of the four highest measured constants, those of Nb₂O₅, SrTa₂O₆, LaLuO₃ and a bismuth borate.", "electronic_dielectric_constant": 4.22, "static_dielectric_constant": 16.9, "mean_born_charges_e": {"Ga": 2.96, "In": 3.21, "O": -2.09, "Zn": 2.12}}, "notes_on_the_results": {"remarks": ["2 of the 6 melts showed Bragg peaks at first, and ended amorphous only when cooled again, faster."]}, "run_times": ["r²SCAN+rVV10 relaxation, perturbation theory with a field and Allen–Feldman sums in our DFT code, 6 runs (96 to 103 atoms): 621 to 834 s each on 16 vCPUs (AMD EPYC)."]}